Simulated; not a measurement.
{"formula": "Co2SiO4", "space_group": "Pnma", "property": "relaxed structure and ground state", "method": {"name": "revPBE+D3", "program": "dft", "in_general": "The crystal is relaxed with density functional theory in a plane-wave PAW code, using revPBE+D3, with spin. That is revPBE, a GGA functional, with the D3(BJ) correction for dispersion forces. DFT starts from a learned potential's guess (PET-MAD or PET-OMat) where that lies near the starting structure, and from the starting structure too where the guess goes far. A few collinear magnetic orders are tried wherever a moment survives, and the relaxation keeps the starting symmetry unless such an order lowers it. All this is at 0 K, for perfectly ordered crystals, without zero-point energy, spin–orbit coupling or a Hubbard U."}, "caution": "Some of these results are doubtful; see the notes after them.", "values": {"volume_Å3_per_atom": 10.47, "density_g_per_cm3": 4.76, "formation_energy_eV_per_atom": -1.475, "band_gap_eV": 0.24, "least_direct_gap_eV": 0.25, "magnetic_order": "antiferromagnetic", "net_spin_moment_μB_per_formula_unit": 0.0, "largest_atomic_spin_moment_μB": 2.47}, "structure": {"cell": {"a": 10.192, "b": 5.965, "c": 4.822}, "sites": [["Co", "4a", 0, 0, 0], ["Co", "4c", 0.2242, 0.25, 0.4904], ["Si", "4c", 0.4044, 0.25, 0.9267], ["O", "4c", 0.055, 0.25, 0.7121], ["O", "4c", 0.4068, 0.25, 0.2661], ["O", "8d", 0.1655, 0.5304, 0.2785]], "relaxed_in": "revPBE+D3", "starting_structure": "a measured one from the Crystallography Open Database", "before_relaxation": {"space_group": "Pnma", "cell": {"a": 10.3, "b": 6.003, "c": 4.782}, "sites": [["Co", "4a", 0, 0, 0], ["Co", "4c", 0.2235, 0.25, 0.4914], ["Si", "4c", 0.4051, 0.25, 0.9282], ["O", "4c", 0.0513, 0.25, 0.7156], ["O", "4c", 0.408, 0.25, 0.2671], ["O", "8d", 0.1642, 0.5336, 0.2817]]}}, "measured": ["Measured at 300 K: a = 10.300 Å, b = 6.003 Å and c = 4.782 Å (Sazonov et al., Acta Crystallographica B, 2008; COD 2104226). The relaxed volume is 0.8% smaller. In the measured cell, the relaxed fractional coordinates put every atom within 0.05 Å of its measured place."], "notes_on_the_results": {"notes": ["Relaxed Co₂SiO₄: space group Pnma, 28 atoms in the primitive cell, 10.47 Å³ per atom, 4.76 g/cm³", "Neighbours: Co1 has 6 O (2 at 2.10, 2 at 2.11 and 2 at 2.16 Å) [CoO₆ octahedron, angles 75 to 105°]. Co2 has 6 O at 2.03 to 2.22 Å [CoO₆ octahedron, angles 72 to 109°]. Si has 4 O (1 at 1.64, 2 at 1.65 and 1 at 1.67 Å) [SiO₄ tetrahedron, angles 103 to 116°]. O1 has 1 Si at 1.67 Å and 3 Co (1 at 2.03 and 2 at 2.11 Å). O2 has 1 Si at 1.64 Å and 3 Co (2 at 2.10 and 1 at 2.15 Å). O3 has 1 Si at 1.65 Å and 3 Co (1 at 2.05, 1 at 2.16 and 1 at 2.22 Å). The shortest Co–Si distance is 2.72 Å, Co–Co 2.98 Å and Si–Si 3.63 Å.", "Formation energy: −1.475 eV per atom, from ferromagnetic hcp Co (space group P6_3/mmc), Si (space group Fd-3m) and O₂ molecules.", "D3's coefficients for Co aren't steady in this crystal. As its lengths go from 85% to 102%, their change moves D3's energy by 64 meV per atom, by the program s-dftd3. In our tests of HSE06+D3, crystals in which it moved by over 8 meV per atom typically came out 2% larger in volume than in r²SCAN+rVV10, and others 3% smaller. So this cell and its energy may be false.", "Magnetism: undecided, since the lowest states are too close to rank with confidence. One has a net moment of 1.5 μB per formula unit, and the results here are for another, which is antiferromagnetic, with no net moment. Spins are parallel out to 2.98 Å, and opposed in half of the Co1–Co2 pairs at 3.18 Å and in none at 3.61 Å. The moments within atomic spheres, whose radii are about 0.4 of each atom's shortest bond and so grow with it, are Co1 ±2.46; Co2 ±2.47 and ±2.44; O1 ±0.05; O2 ±0.12 and ±0.06; O3 ±0.12 and ±0.04 μB.", "This is the lowest state found from 40 collinear starts. On the structure relaxed from parallel spins, rougher runs with fewer k-points give the states these energies in meV per Co, by the share of pairs that are opposed: none of Co1–Co1 at 2.98 Å, none of Co1–Co2 at 3.22 Å, half at 3.59 Å and half of Co2–Co2 at 3.88 Å, −25; none of Co1–Co1 at 2.98 Å, 1/4 of Co1–Co2 at 3.22 Å, 3/4 at 3.59 Å and half of Co2–Co2 at 3.88 Å, −24; none of Co1–Co1 at 2.98 Å, half of Co1–Co2 at 3.22 Å, all at 3.59 Å and half of Co2–Co2 at 3.88 Å, −23; this order (none of Co1–Co1 at 2.98 Å, half of Co1–Co2 at 3.22 Å, none at 3.59 Å and half of Co2–Co2 at 3.88 Å), −23; all of Co1–Co1 at 2.98 Å, half of Co1–Co2 at 3.22 Å, half at 3.59 Å and all of Co2–Co2 at 3.88 Å, −14.0; parallel, 0. With each relaxed and with the full k-points, this state lies 32 meV per Co below parallel spins. The order that is lowest in the list has no final run to set against this one, so the pattern of the opposed spins is in doubt. The list leaves out further states, from −23 up.", "This order strains the crystal by up to 0.6% and shifts atoms by up to 0.02 Å, which is averaged out in the structure above. Before that averaging, half of Co2 has 6 O at 2.01 to 2.21 Å and half has 6 O at 2.02 to 2.23 Å.", "Band gap (revPBE+D3): 0.24 eV, indirect. The least direct gap is 0.25 eV. That is in the zone of the magnetic cell, which is twice as large as the crystal's primitive cell and folds its bands."], "on_the_method": {"caveats": ["The order that is lowest in the list has no final run to set against this one, so the pattern of the opposed spins is in doubt.", "D3's coefficients for Co aren't steady in this crystal. As its lengths go from 85% to 102%, their change moves D3's energy by 64 meV per atom, by the program s-dftd3. In our tests of HSE06+D3, crystals in which it moved by over 8 meV per atom typically came out 2% larger in volume than in r²SCAN+rVV10, and others 3% smaller. So this cell and its energy may be false.", "D3's coefficients change steeply with this crystal's size, which may have given it a false cell, energy, modulus or magnetic order."]}}, "run_times": {"this_calculation": ["The learned potential PET-OMat, first guess at the structure, which DFT may not use (28 atoms): 12 s on 4 vCPUs (Intel Xeon).", "revPBE+D3 single point, 21 runs (28 atoms): from 16 s (48 k-points, light settings) to 4.0 min (48 k-points, spin-polarised, light settings) on 4 vCPUs, summing to 44 min.", "revPBE+D3 single point, 32 runs (spin-polarised): from 16 s (56 atoms, 24 k-points, light settings) to 6.5 min (28 atoms, 140 k-points) on 16 vCPUs, summing to 47 min.", "revPBE+D3 relaxation, 6 runs (spin-polarised): from 2.0 min to 9.2 min (both of those: 28 atoms, 64 k-points, 11 steps) on 16 vCPUs, summing to 28 min.", "revPBE+D3 single point with band energies, 2 runs (56 atoms, 160 k-points, spin-polarised): 2.4 min (bands at 22 k-points) and 4.1 min (bands at 96 k-points) on 16 vCPUs (AMD EPYC).", "s-dftd3, D3 dispersion energies at several volumes (28 atoms): 1 s on 4 vCPUs (Intel Xeon).", "Together these used 25 vCPU-hours."]}}